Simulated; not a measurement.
{"material": "amorphous Sn₇₄Ga₂₆ oxide", "family": "amorphous oxide semiconductors", "design": {"base": "Sn", "second": "Ga", "second_percent": 26, "third": null, "third_percent": 0, "fourth": null, "fourth_percent": 0}, "nominal_atomic_percent": {"Ga": 9.06, "O": 65.16, "Sn": 25.78}, "method": "One cell of this glass, which learned potentials quenched from the melt and DFT then relaxed. One cell's values scatter about the glass's. Springs kept the hot anions from pairing. So fast a quench leaves more disorder than a real glass has, and the composition may really crystallise or unmix. VASP then calculated the cells in r²SCAN+rVV10 at one k-point, without spin. A cell counts as relaxed if no force is over 0.15 eV/Å. A learned potential proposes how the ions follow a strain or a field, and directions in which it slides are pinned. That can leave one cell's modulus a fifth too high. The moduli are Voigt's averages, an upper bound. Neighbours are counted within 1.32 times the cation's usual distance to its three nearest anions, and their means are over the cations. The mean bond length averages each kind of bond's median. The formation energy is from the elements' crystals and molecules, whose runs had their own cutoff and k-meshes, with no correction. The electrons' responses are plain r²SCAN's. The spectrum is of independent electrons on a finer mesh, with the empty bands raised by HSE06's shift. Tauc's line is fitted where α is 30,000 to 200,000 per cm, and no gap is given where it ends well below the cells' lowest transitions. The index is at 633 nm, from ε∞ in a finite field, with that spectrum's dispersion.", "check_against_measurements": {"summary": "Against measurements on dense films and bulk glasses of oxides and oxynitrides, this method's mean error, and its root-mean-square error in a change, were: density 1% low and 5% (45 cases); Young's modulus 18% low and 21% (29 cases); index 1% high and 3% (34 cases); dielectric constant κ 3% low and 37% (76 cases); Tauc gap 13% low and 23% (31 cases, and 1 with no value). Over amorphous materials of all sorts, they were 1% high and 2% for 50 bond lengths, and 1% high and 13% for 53 coordination numbers. No formation energy or thermal conductivity was compared.", "properties": {"density": {"bar": "met", "least_change_taken_as_resolved": "12%"}, "Young's modulus": {"bar": "missed, with an error in a change of 21% (23% among films), against a bar of 11% and 64% for predicting no change", "least_change_taken_as_resolved": "26%"}, "refractive index": {"bar": "missed, with an error in a change of 4.1% among films, against a bar of 3.5% and 19% for predicting no change", "least_change_taken_as_resolved": "7%"}, "dielectric constant κ": {"bar": "missed, with an error in a change of 37% (45% among films), against a bar of 15% and 90% for predicting no change", "least_change_taken_as_resolved": "57%"}, "mean bond length": {"bar": "missed, with an error in a change of 2.7% among films, against a bar of 2% and 22% for predicting no change", "least_change_taken_as_resolved": "4%"}, "mean coordination number": {"bar": "missed, with an error in a change of 13% (15% among films), against a bar of 10% and 69% for predicting no change", "least_change_taken_as_resolved": "17%"}}}, "atoms_in_the_cell": {"Ga": 8, "O": 64, "Sn": 26}, "density_g_per_cm3": 6.506, "youngs_modulus_gpa": 155.192, "mean_coordination": 5.794, "mean_bond_length_angstrom": 2.046, "formation_energy_ev_per_atom": -1.795, "bulk_modulus_gpa": 130.753, "shear_modulus_gpa": 59.589, "failures": [], "structure_from_the_learned_potential": {"cubic_cell_side_angstrom": 10.6, "positions_angstrom": {"Ga": [[2.385, 3.753, 8.351], [9.322, 4.282, 5.386], [4.377, 10.243, 2.115], [2.544, 8.473, 4.938], [5.439, 8.086, 3.694], [9.541, 2.252, 3.63], [1.528, 0.541, 3.723], [3.123, 7.157, 2.291]], "O": [[8.624, 8.679, 3.067], [4.184, 7.22, 0.341], [7.314, 3.945, 5.062], [7.964, 6.652, 8.863], [3.765, 10.15, 0.36], [8.89, 5.308, 6.845], [7.424, 1.182, 6.378], [0.296, 6.219, 9.047], [5.502, 1.174, 2.397], [4.708, 8.078, 7.817], [9.147, 8.211, 10.503], [9.89, 4.094, 3.491], [0.692, 3.23, 8.338], [4.997, 3.343, 4.051], [0.607, 4.957, 5.711], [6.808, 6.921, 4.313], [4.908, 1.171, 5.886], [3.674, 5.355, 5.162], [5.667, 5.177, 9.585], [1.117, 9.501, 4.387], [6.11, 3.164, 8.106], [0.71, 10.316, 9.803], [3.051, 0.88, 2.763], [5.867, 8.945, 2.063], [2.43, 8.138, 9.386], [3.31, 9.943, 5.903], [1.909, 1.867, 4.979], [0.631, 9.356, 1.755], [6.518, 8.739, 10.056], [10.053, 6.598, 1.978], [3.651, 2.18, 0.559], [5.335, 3.923, 1.302], [9.045, 2.131, 0.784], [1.781, 7.747, 6.615], [9.771, 7.335, 5.059], [2.599, 5.616, 7.882], [3.048, 4.407, 10.008], [8.436, 4.396, 9.726], [3.449, 2.135, 8.73], [3.059, 3.231, 6.687], [8.877, 2.288, 8.232], [1.74, 7.012, 3.643], [10.571, 4.565, 0.484], [4.8, 6.275, 2.79], [5.783, 5.587, 6.731], [7.467, 6.464, 1.16], [4.345, 7.793, 5.293], [8.518, 10.524, 8.498], [2.026, 6.141, 1.239], [3.614, 8.789, 3.081], [0.867, 0.414, 7.102], [9.253, 10.207, 5.298], [2.264, 3.903, 3.024], [2.956, 10.365, 8.406], [6.316, 1.784, 10.269], [5.564, 10.495, 8.264], [0.043, 1.13, 2.812], [9.726, 2.453, 5.461], [10.008, 8.378, 7.713], [8.268, 10.425, 1.055], [7.764, 1.863, 3.342], [6.258, 9.583, 4.633], [7.159, 8.565, 6.846], [0.891, 1.909, 0.306]], "Sn": [[10.292, 0.284, 0.921], [3.963, 6.525, 6.829], [4.509, 8.92, 9.59], [2.449, 0.91, 10.081], [10.6, 6.586, 6.877], [9.286, 6.148, 10.478], [1.225, 9.245, 8.136], [2.925, 1.165, 6.699], [10.0, 3.053, 9.8], [9.51, 0.892, 6.772], [7.204, 4.954, 8.128], [8.093, 8.605, 8.661], [2.21, 3.934, 5.067], [4.865, 3.274, 9.886], [8.112, 8.602, 5.061], [7.643, 8.523, 1.268], [6.415, 2.056, 4.904], [5.604, 5.894, 0.879], [5.31, 9.647, 6.427], [7.004, 1.339, 8.379], [3.976, 2.698, 2.414], [5.749, 5.232, 4.673], [0.007, 8.157, 3.224], [7.236, 1.5, 1.409], [0.65, 5.037, 2.291], [2.212, 6.243, 9.847]]}}, "structure_relaxed_by_dft": {"cubic_cell_side_angstrom": 10.601, "positions_angstrom": {"Ga": [[2.38, 3.746, 8.346], [9.317, 4.288, 5.379], [4.383, 10.242, 2.122], [2.552, 8.467, 4.925], [5.451, 8.09, 3.704], [9.541, 2.249, 3.621], [1.519, 0.533, 3.715], [3.143, 7.154, 2.274]], "O": [[8.629, 8.688, 3.065], [4.195, 7.233, 0.378], [7.303, 3.954, 5.066], [7.961, 6.659, 8.865], [3.767, 10.147, 0.361], [8.884, 5.312, 6.846], [7.427, 1.191, 6.382], [0.278, 6.228, 9.054], [5.504, 1.177, 2.389], [4.713, 8.07, 7.826], [9.151, 8.217, 10.509], [9.883, 4.101, 3.479], [0.666, 3.279, 8.328], [4.982, 3.341, 4.062], [0.601, 4.966, 5.694], [6.822, 6.92, 4.33], [4.91, 1.183, 5.903], [3.66, 5.363, 5.162], [5.667, 5.179, 9.592], [1.109, 9.498, 4.396], [6.11, 3.167, 8.106], [0.72, 10.281, 9.81], [3.053, 0.877, 2.763], [5.874, 8.951, 2.069], [2.444, 8.118, 9.379], [3.319, 9.942, 5.893], [1.907, 1.869, 4.972], [0.651, 9.355, 1.759], [6.52, 8.738, 10.064], [10.058, 6.6, 1.982], [3.637, 2.189, 0.556], [5.351, 3.913, 1.309], [9.04, 2.157, 0.799], [1.788, 7.741, 6.613], [9.775, 7.339, 5.063], [2.578, 5.613, 7.88], [3.062, 4.416, 10.005], [8.428, 4.404, 9.738], [3.447, 2.13, 8.727], [3.068, 3.23, 6.679], [8.875, 2.296, 8.24], [1.751, 7.009, 3.641], [10.584, 4.567, 0.481], [4.813, 6.258, 2.801], [5.77, 5.583, 6.738], [7.476, 6.464, 1.165], [4.359, 7.787, 5.302], [8.528, 10.529, 8.516], [2.032, 6.127, 1.235], [3.618, 8.785, 3.091], [0.873, 0.425, 7.11], [9.262, 10.214, 5.302], [2.261, 3.9, 3.019], [2.968, 10.355, 8.402], [6.311, 1.777, 10.27], [5.575, 10.492, 8.272], [0.042, 1.129, 2.788], [9.734, 2.458, 5.458], [10.014, 8.378, 7.714], [8.267, 10.437, 1.048], [7.754, 1.871, 3.348], [6.261, 9.602, 4.638], [7.167, 8.578, 6.848], [0.879, 1.896, 0.274]], "Sn": [[10.295, 0.265, 0.908], [3.948, 6.526, 6.837], [4.515, 8.911, 9.599], [2.457, 0.899, 10.08], [10.597, 6.587, 6.875], [9.279, 6.153, 10.487], [1.237, 9.24, 8.127], [2.93, 1.164, 6.686], [9.994, 3.058, 9.804], [9.516, 0.903, 6.773], [7.201, 4.959, 8.132], [8.097, 8.611, 8.666], [2.205, 3.935, 5.066], [4.863, 3.273, 9.885], [8.118, 8.611, 5.062], [7.646, 8.532, 1.269], [6.412, 2.063, 4.911], [5.613, 5.886, 0.885], [5.314, 9.647, 6.435], [7.007, 1.339, 8.381], [3.975, 2.696, 2.415], [5.736, 5.24, 4.679], [0.01, 8.154, 3.228], [7.238, 1.515, 1.41], [0.653, 5.039, 2.291], [2.183, 6.232, 9.847]]}}, "run_times": ["melt and quench on the learned potential PET-MAD-S 1.6 (with VASP's single points, to correct its pressure), 6 runs (98 to 103 atoms): 1,861 to 4,729 s each on 16 vCPUs (AMD EPYC, Intel Xeon).", "r²SCAN+rVV10 relaxation in VASP, 6 runs (98 to 103 atoms): 491 to 2,121 s each on 16 vCPUs (AMD EPYC, Intel Xeon).", "r²SCAN response to a field in VASP, 4 runs (98 to 103 atoms): 1,209 to 3,375 s each on 16 vCPUs (AMD EPYC, Intel Xeon).", "r²SCAN+rVV10 force constants in VASP, 4 runs (98 to 103 atoms): 1,051 to 2,088 s each on 16 vCPUs (AMD EPYC).", "r²SCAN+rVV10 elastic constants in VASP, 6 runs (98 to 103 atoms): 1,574 to 3,312 s each on 16 vCPUs (AMD EPYC, Intel Xeon).", "HSE06 levels in VASP, 4 runs (98 to 103 atoms): 263 to 682 s each on 16 vCPUs (AMD EPYC, Intel Xeon).", "r²SCAN optical spectrum in VASP, 4 runs (98 to 103 atoms): 1,130 to 2,201 s each on 16 vCPUs (AMD EPYC, Intel Xeon)."]}